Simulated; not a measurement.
{"formula": "YMg2Ga2", "space_group": "I4/mmm", "property": "plasma frequency and Fermi velocity", "method": {"name": "r²SCAN", "program": "The DFT code and BoltzTraP2 26.3.1", "known_error": "In our tests on 28 metals, its plasma frequencies missed the measured ones by 13% in the median and were mostly too high, most of all in the magnets Fe and FeSn, at 1.7 and 2.6 times the measured."}, "notes": ["BoltzTraP2 interpolated the bands from 180 irreducible k-points. The sums over the Fermi surface are at 300 K, without spin–orbit coupling. The plasma frequency is Drude's, unscreened. All electrons are taken to have one mean free path λ, which isn't calculated. Correlations that make electrons heavier are left out."], "values": {"plasma_frequency_eV": 4.3, "rms_fermi_velocity_1e5_m_per_s": 6.85, "resistivity_times_mean_free_path_1e-16_ohm_m2": 19.6, "lowest_plasma_frequency_eV": 3.78, "highest_plasma_frequency_eV": 4.54, "resistivity_times_mean_free_path_along_best_axis_1e-16_ohm_m2": 18.6, "resistivity_times_mean_free_path_along_worst_axis_1e-16_ohm_m2": 22.1}, "structure": {"cell": {"a": 4.25, "c": 11.709}, "sites": [["Y", "2a", 0, 0, 0], ["Mg", "4d", 0, 0.5, 0.25], ["Ga", "4e", 0, 0, 0.3973]], "relaxed_in": "r²SCAN", "starting_structure": "a calculated one from the Alexandria database"}, "ground_state": {"method": "r²SCAN", "program": "dft", "energy_above_hull_meV_per_atom": 15, "magnetic_order": "none"}, "notes_on_the_results": {"notes": ["The plasma frequency is 4.54 eV in the ab plane and 3.78 along c, with a root mean square of 4.30. On their own k-mesh, these sums have 0.32 states per eV and atom at the Fermi level.", "The resistivity times λ is 18.6 × 10⁻¹⁶ Ω m² in the ab plane and 22.1 along c, with a harmonic mean of 19.6."]}, "run_times": {"this_property": ["r²SCAN single point with band energies, 3 runs (5 atoms, 400 k-points): from 9 s (bands at 87 k-points) to 12 s (bands at 320 k-points) on 4 vCPUs (AMD EPYC), summing to 32 s.", "BoltzTraP2, band interpolation and Boltzmann transport, 2 runs (5 atoms, 5 bands): 11 s (87 irreducible k-points) and 11 s (180 irreducible k-points) on 4 vCPUs (Intel Xeon).", "Together these used 3.6 vCPU-minutes."]}}